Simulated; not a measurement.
{"formula": "CaPdZn4", "space_group": "F-43m", "property": "relaxed structure and formation energy", "method": {"name": "r²SCAN", "program": "dft", "known_error": "On alloys and other crystals with few anions or none in our tests, it missed measured formation enthalpies by 0.05 eV per atom and volumes by 1.5% on average. Its competing phases and elements may have used any of our builds. Put on one zero, their energies agreed within 0.13 meV per atom in nine of ten, but about one magnetic run in fifty ended in another state."}, "notes": ["A learned potential took the relaxation's first steps, and DFT finished it. No distortion of lower symmetry was looked for, except any that an order of spins or orbitals brings, so the crystal may be unstable against one.", "The hull is built from a list of measured and predicted phases of these elements, in the same method. Most of those were relaxed by a learned potential and then loosely by DFT, which in a few left the potential's cell as it was.", "In our tests the cohesive energies of 22 transition metals missed by 0.4 eV per atom on average, and a compound carries its elements' errors in proportion.", "The states at the Fermi level are averaged over about 0.1 eV.", "The formation energy is relative to fcc Ca, fcc Pd (ferromagnetic in r²SCAN, unlike the real metal; the moments lower that metal by about 10 meV per Pd atom) and hcp Zn.", "Our list of phases has no other structure of this formula, so none was compared."], "values": {"formation_energy_eV_per_atom": -0.404, "energy_above_hull_meV_per_atom": 25, "cohesive_energy_eV_per_atom": 2.42, "band_gap_eV": 0.0, "states_at_fermi_level_per_eV_per_atom": 0.05, "unenhanced_sommerfeld_coefficient_mJ_per_K2_per_mol_of_atoms": 0.13, "density_g_per_cm3": 7.13, "volume_Å3_per_atom": 15.83, "magnetic_order": "none", "dimensions_of_bonding": 3, "is_polar": false, "nearest_neighbours_Å": {"Zn–Zn": 2.53, "Pd–Zn": 3.0, "Ca–Zn": 3.01}, "neighbours": {"Ca": "12 Zn at 3.01 Å and 4 Pd at 3.14 Å", "Pd": "12 Zn at 3.00 Å and 4 Ca at 3.14 Å", "Zn": "6 Zn (3 at 2.53 and 3 at 2.59 Å), 3 Pd at 3.00 Å and 3 Ca at 3.01 Å [icosahedron]"}, "lowest_mixture_of_other_formulas": [{"formula": "CaZn5", "space_group": "P6/mmm", "share_of_atoms": 0.5, "formation_energy_eV_per_atom": -0.263, "structure_is_from": "the Materials Project"}, {"formula": "CaPd2Zn3", "space_group": "P6/mmm", "share_of_atoms": 0.5, "formation_energy_eV_per_atom": -0.596, "structure_is_by_analogy": true}], "energy_above_that_mixture_meV_per_atom": 25}, "structure": {"cell": {"a": 7.243}, "sites": [["Ca", "4a", 0, 0, 0], ["Pd", "4c", 0.25, 0.25, 0.25], ["Zn", "16e", 0.6235, 0.6235, 0.6235]], "relaxed_in": "r²SCAN", "before_relaxation": {"source": "a calculated one from the Alexandria database", "space_group": "F-43m", "cell": {"a": 7.343}, "sites": [["Ca", "4a", 0, 0, 0], ["Pd", "4c", 0.25, 0.25, 0.25], ["Zn", "16e", 0.6235, 0.6235, 0.6235]]}}, "notes_on_the_results": {"notes": ["The relaxed crystal is itself among the listed phases, one from Alexandria.", "No lower state came from starting with parallel spins.", "It has no gap, as the valence and conduction bands overlap, by at least 0.38 eV."]}, "run_times": {"relaxation_and_ground_state": ["The learned potential PET-MAD, first guess at the structure, which DFT may not use (6 atoms): 13 s on 4 vCPUs (AMD EPYC).", "r²SCAN single point, 6 runs (6 atoms): from 6 s (7×7×7 k-mesh, light settings) to 9 s (1,024 k-points) on 4 vCPUs (AMD EPYC), summing to 44 s.", "r²SCAN relaxation (6 atoms, 6×6×6 k-mesh, 4 steps): 8 s on 4 vCPUs (AMD EPYC).", "r²SCAN single point with band energies, 3 runs (6 atoms, 8×8×8 k-mesh): from 7 s (bands at 6 k-points) to 16 s (bands at 256 k-points) on 4 vCPUs (AMD EPYC), summing to 36 s.", "Together these used 6.7 vCPU-minutes."]}}